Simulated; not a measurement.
{"material": "Pm-3m HoHg(111) on Pm-3m LaPd₃(111)", "family": "joints between two conductors", "design": {"substrate": "LaPd3", "film": "HoHg", "fit": 1}, "method": "One abrupt interface between two stoichiometric slabs in vacuum, at 0 K, with the film strained to the substrate. Indices are on the axes of each space group's standard setting. Each crystal was relaxed beforehand in r²SCAN+rVV10 in VASP. The learned potential PET-MAD ranked its faces and endings, and with D3 chose the arrangement, and but for magnetic metals and some other magnets set the film's thinning and inner displacements and each slab's far face, which DFT holds as they are. r²SCAN+rVV10 in our DFT code (PAW, 480 eV, dipole correction) relaxed up to 6 Å on each side of the interface, and the same atoms of each slab alone, for up to three pairs of endings. The values are those of the pair with the highest work of separation less the cost of its two cuts, which is the potential's less what the bare slabs gain in DFT.", "check_against_measurements": {"summary": "The works were compared with published values for 30 pairs. The 6 pairs of solid elements, whose values rest on estimated surface energies, were 0.27 J/m² off (root mean square), but the 24 of a metal on a carbide, nitride or boride, mostly measured as liquid drops and then raised by 28% (the median by which the solid metals' calculated surface energies exceed their liquids' measured surface tensions), were 1.3 J/m² too high on average, and their differences hardly beat predicting none (1.15 against 1.26 J/m²). The work functions of 41 faces, nearly all of elements, were 0.31 eV off, and 0.11 eV too low on average. Works between other compounds, and the distance, are unchecked. About a fifth of the library was added after this comparison: most of its magnets, ordered alloys and semimetals, every crystal of over 24 atoms, and those with Pr, Nd or a noble gas.", "properties": {"work of separation": {"bar": "missed, with an error in a change of 1.18 J/m², against a bar of 0.45 and 1.44 for predicting no change", "least_change_taken_as_resolved": "1.45 J/m²"}, "contact potential": {"bar": "missed, with an error in a change of 0.41 eV, against a bar of 0.30 and 0.82 for predicting no change", "least_change_taken_as_resolved": "0.45 eV"}}}, "known_limit": "Where our DFT code holds a lanthanide's 4f shell in the core, it uses pslibrary's PAW files with an added f projector. That projector was set by agreement with VASP, so a repeat in VASP isn't wholly independent.", "warnings": ["The 4f electrons of Ho are held in the core, as for a trivalent atom, by pslibrary's PAW files with an added f projector that was set by agreement with VASP.", "Nothing tests how far the two crystals would react in time, or whether this interface could be grown. Other faces, endings or oxygen contents can give very different values."], "caution": "Some of these results are doubtful; see the notes after them.", "substrate": {"formula": "LaPd3", "space_group": "Pm-3m", "lattice_lengths_A": [4.184, 4.184, 4.184], "face": "(111)", "cells_in_the_ending": 1, "outer_planes_before_relaxing": "LaPd₃, LaPd₃ at 2.4 Å", "on_the_relaxed_bare_face": "each element's outermost atom lies at a depth of 0.0 Å for La and 0.3 Å for Pd", "bare_work_function_eV": 3.69}, "film": {"formula": "HoHg", "space_group": "Pm-3m", "lattice_lengths_A": [3.66, 3.66, 3.66], "face": "(111)", "cells_in_the_ending": 1, "outer_planes_before_relaxing": "Ho, Hg at 1.1 Å, Ho at 2.1 Å", "on_the_relaxed_bare_face": "each element's outermost atom lies at a depth of 0.0 Å for Ho and 0.8 Å for Hg", "note": "The lattice lengths are the unstrained crystal's, and the bare levels the strained film's.", "bare_work_function_eV": 2.76}, "fit": "4 cells of HoHg(111) on 3 of LaPd₃(111), with [1-10] along [1-21], in 91.0 Å² and 108 atoms; the film is strained by −1.0% and −1.0% in the plane and +0.9% along its normal", "values": {"work_of_separation_J_per_m2": 2.3, "shortest_distance_across_A": 2.68, "contact_potential_eV": -0.93}, "standard_errors": {}, "definitions": {"work_of_separation_J_per_m2": "The energy to part the interface into two relaxed slabs, with the film still strained.", "shortest_distance_across_A": "The shortest distance between an atom of the substrate and one of the film.", "contact_potential_eV": "The film's work function less the substrate's, on the bare faces that join."}, "search": ["the learned potential PET-MAD, with D3's dispersion, relaxed 32 placings of 2 pairs of endings, and has a work of separation of 2.33 J/m² for this one", "LaPd₃ ends, before relaxing and in one cell of its face, in LaPd₃, LaPd₃ at 2.4 Å", "HoHg ends, before relaxing and in one cell of its face, in Ho, Hg at 1.1 Å, Ho at 2.1 Å", "the potential has no spin, and was given Y in place of Ho"], "other_endings": ["in the same DFT with HoHg ending in Hg, Ho at 1.1 Å, Hg at 2.1 Å, which ranks 0.10 J/m² behind: contact potential +0.31 eV and work of separation 2.22 J/m², with a bare work function of 4.00 eV for HoHg and Hg–Pd nearest across (its joined cell's furthest atom, of Ho, moved 0.60 Å)"], "bonding": "shortest distance across 2.68 Å (Ho–Pd, the film's atom first); contacts within 1.17 times their covalent radii and 0.7 Å of both atoms' shortest: Ho–Pd 15.4 per nm² at 2.68–3.32 Å, Hg–Pd 4.4 per nm² at 2.89–3.09 Å, Ho–La 3.3 per nm² at 3.26–3.33 Å, Hg–La 3.3 per nm² at 3.40–3.53 Å", "structure": {"cell_A": [[0.0, 10.248, 0.0], [-8.875, -5.124, 0.0], [0.0, 0.0, 38.4]], "symbols": "La Pd Pd Pd La Pd Pd Pd La Pd Pd Pd La Pd Pd Pd La Pd Pd Pd La Pd Pd Pd La Pd Pd Pd La Pd Pd Pd La Pd Pd Pd La Pd Pd Pd La Pd Pd Pd La Pd Pd Pd La Pd Pd Pd La Pd Pd Pd La Pd Pd Pd Hg Ho Hg Ho Hg Ho Hg Ho Hg Ho Hg Ho Hg Ho Hg Ho Hg Ho Hg Ho Hg Ho Hg Ho Hg Ho Hg Ho Hg Ho Hg Ho Hg Ho Hg Ho Hg Ho Hg Ho Hg Ho Hg Ho Hg Ho Hg Ho", "substrate_atoms": 60, "positions_from_the_learned_potential_A": [[-5.92, 3.43, 7.33], [-1.5, 0.87, 7.56], [-2.96, 3.4, 7.56], [-4.42, 0.87, 7.56], [-5.92, 0.0, 9.88], [-4.47, 2.58, 9.87], [-2.96, -0.03, 9.87], [-7.36, 2.59, 9.87], [-2.96, 1.71, 12.29], [-7.4, 4.27, 12.29], [-5.92, 1.71, 12.29], [-4.44, 4.27, 12.29], [-5.92, 3.42, 14.74], [-1.45, 0.82, 14.7], [-2.99, 3.45, 14.65], [-4.41, 0.86, 14.7], [-5.86, 0.21, 17.16], [-4.04, 2.4, 17.1], [-5.89, 5.38, 17.2], [-7.58, 2.53, 17.19], [-0.0, 3.43, 7.33], [-4.46, 6.0, 7.56], [-5.91, -1.72, 7.56], [-7.38, -4.25, 7.56], [-8.87, -5.12, 9.88], [-7.43, -2.54, 9.87], [-5.92, 5.09, 9.87], [-1.44, 2.59, 9.87], [-5.92, -3.42, 12.29], [-1.48, 4.27, 12.29], [0.0, 1.71, 12.29], [-7.4, -0.85, 12.29], [-0.06, 3.38, 14.68], [-4.45, 5.96, 14.73], [-5.89, -1.63, 14.66], [-7.41, 5.96, 14.7], [-8.76, 5.16, 17.16], [-7.24, -2.45, 16.92], [-8.86, 0.07, 16.91], [-0.21, 3.21, 18.79], [-2.96, -1.7, 7.33], [-7.42, 0.87, 7.56], [-8.87, 3.4, 7.56], [-1.46, 6.0, 7.56], [-2.96, 5.13, 9.88], [-1.51, 7.71, 9.87], [-8.87, -0.03, 9.87], [-4.4, -2.54, 9.87], [-0.0, 6.83, 12.29], [-4.44, -0.85, 12.29], [-2.96, 6.83, 12.29], [-1.48, -0.85, 12.29], [-2.96, 8.5, 14.61], [-7.35, 0.87, 14.68], [-8.87, 3.43, 14.72], [-1.52, 5.96, 14.68], [-3.0, 5.0, 17.16], [-1.49, 7.62, 17.07], [-2.85, -0.08, 17.01], [-4.43, -2.52, 17.09], [-4.42, 5.93, 31.07], [-2.94, 3.37, 30.18], [-5.9, 3.37, 29.17], [-4.42, 5.93, 28.01], [-2.94, 3.37, 26.94], [-5.9, 3.37, 25.85], [-4.42, 5.93, 24.78], [-3.03, 3.4, 23.6], [-5.92, 3.33, 22.49], [-4.29, 6.19, 21.46], [-2.77, 3.94, 20.38], [-5.79, 3.42, 19.31], [-4.42, 0.81, 31.07], [-2.94, 8.5, 30.18], [-5.9, -1.75, 29.17], [-4.42, 0.81, 28.01], [-2.94, 8.5, 26.94], [-5.9, -1.75, 25.85], [-4.42, 0.81, 24.78], [-2.92, 8.47, 23.81], [-5.95, -1.8, 22.7], [-4.28, 0.44, 21.57], [-2.94, 8.51, 19.5], [-6.08, -2.21, 19.39], [-8.85, 3.37, 31.07], [-7.37, 0.81, 30.18], [-1.46, 5.94, 29.17], [-8.86, 3.37, 28.01], [-7.38, 0.81, 26.94], [-1.46, 5.93, 25.85], [-8.86, 3.37, 24.78], [-7.37, 0.88, 23.65], [-1.44, 5.96, 22.63], [-0.27, 8.6, 21.46], [-6.98, 0.78, 20.5], [-0.76, 6.16, 19.34], [-8.85, -1.75, 31.07], [-7.37, 5.93, 30.18], [-1.46, 0.81, 29.17], [-8.86, -1.75, 28.01], [-7.38, 5.94, 26.94], [-1.46, 0.81, 25.85], [-8.86, -1.75, 24.78], [-7.33, 5.83, 23.61], [-1.48, 0.87, 22.68], [-8.86, -1.78, 21.57], [-7.79, -4.44, 20.27], [-2.18, 1.34, 19.25]], "relaxed_positions_A": [[-5.92, 3.43, 7.33], [-1.5, 0.87, 7.56], [-2.96, 3.4, 7.56], [-4.42, 0.87, 7.56], [-5.92, 0.0, 9.88], [-4.47, 2.58, 9.87], [-2.96, -0.03, 9.87], [-7.36, 2.59, 9.87], [-2.96, 1.71, 12.29], [-7.4, 4.27, 12.29], [-5.92, 1.71, 12.29], [-4.44, 4.27, 12.29], [-5.93, 3.43, 14.76], [-1.46, 0.82, 14.72], [-2.99, 3.45, 14.65], [-4.4, 0.87, 14.7], [-5.86, 0.2, 17.11], [-3.99, 2.38, 17.1], [-5.89, 5.39, 17.27], [-7.6, 2.52, 17.26], [-0.0, 3.43, 7.33], [-4.46, 6.0, 7.56], [-5.91, -1.72, 7.56], [-7.38, -4.25, 7.56], [-8.87, -5.12, 9.88], [-7.43, -2.54, 9.87], [-5.92, 5.09, 9.87], [-1.44, 2.59, 9.87], [-5.92, -3.42, 12.29], [-1.48, 4.27, 12.29], [0.0, 1.71, 12.29], [-7.4, -0.85, 12.29], [-0.06, 3.38, 14.68], [-4.46, 5.98, 14.76], [-5.89, -1.65, 14.68], [-7.4, 5.97, 14.72], [-8.73, 5.16, 17.18], [-7.24, -2.44, 16.95], [-8.87, 0.08, 16.93], [-0.23, 3.24, 18.79], [-2.96, -1.7, 7.33], [-7.42, 0.87, 7.56], [-8.87, 3.4, 7.56], [-1.46, 6.0, 7.56], [-2.96, 5.13, 9.88], [-1.51, 7.71, 9.87], [-8.87, -0.03, 9.87], [-4.4, -2.54, 9.87], [0.0, 6.83, 12.29], [-4.44, -0.85, 12.29], [-2.96, 6.83, 12.29], [-1.48, -0.85, 12.29], [-2.96, 8.51, 14.63], [-7.36, 0.86, 14.68], [-8.87, 3.42, 14.76], [-1.52, 5.97, 14.7], [-2.99, 4.98, 17.12], [-1.51, 7.63, 17.13], [-2.82, -0.1, 17.06], [-4.41, -2.52, 17.16], [-4.45, 5.92, 30.88], [-2.97, 3.36, 29.99], [-5.93, 3.36, 28.98], [-4.45, 5.92, 27.82], [-2.97, 3.37, 26.74], [-5.93, 3.36, 25.65], [-4.45, 5.92, 24.59], [-3.05, 3.41, 23.49], [-5.96, 3.33, 22.4], [-4.32, 6.17, 21.35], [-2.81, 3.9, 20.34], [-5.75, 3.35, 19.22], [-4.45, 0.8, 30.88], [-2.97, 8.49, 29.99], [-5.93, -1.76, 28.98], [-4.45, 0.8, 27.82], [-2.97, 8.49, 26.74], [-5.93, -1.76, 25.65], [-4.45, 0.8, 24.59], [-2.95, 8.46, 23.63], [-5.95, -1.79, 22.62], [-4.34, 0.52, 21.51], [-2.94, 8.53, 19.53], [-6.1, -2.13, 19.37], [-8.88, 3.36, 30.88], [-7.41, 0.8, 29.99], [-1.49, 5.93, 28.98], [-8.89, 3.36, 27.82], [-7.41, 0.8, 26.74], [-1.49, 5.92, 25.65], [-8.89, 3.36, 24.59], [-7.4, 0.87, 23.5], [-1.46, 5.94, 22.53], [-0.27, 8.65, 21.34], [-7.01, 0.8, 20.39], [-0.82, 6.13, 19.34], [-8.88, -1.76, 30.88], [-7.41, 5.93, 29.99], [-1.49, 0.8, 28.98], [-8.89, -1.76, 27.82], [-7.41, 5.93, 26.74], [-1.49, 0.8, 25.65], [-8.89, -1.76, 24.59], [-7.36, 5.85, 23.51], [-1.5, 0.87, 22.58], [-8.86, -1.81, 21.48], [-7.47, -4.51, 20.33], [-2.15, 1.32, 19.23]], "largest_force_eV_per_A": 0.068}, "notes_on_the_results": {"warnings": ["The joined cell has rearranged, moving an atom of Pd in LaPd₃ by 2.2 Å, and another search could end elsewhere.", "The crystals have begun to react or mix, and the values include that. These atoms have lost at least half of their shortest bonds to their own crystal, and are bonded to the other: 1 Pd of LaPd₃ (from Pd to Ho)."]}, "run_times": ["structure search with the learned potential PET-MAD and D3 (108 atoms): 150 s on 16 vCPUs (AMD EPYC).", "r²SCAN+rVV10 relaxation of a slab in our DFT code, 5 runs (48 to 108 atoms): 77 to 509 s each on 16 vCPUs (Intel Xeon).", "r²SCAN+rVV10 single point of a slab in our DFT code, 5 runs (48 to 108 atoms): 62 to 979 s each on 16 vCPUs (Intel Xeon)."]}